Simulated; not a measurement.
{"formula": "V6WSi", "space_group": "Pm-3", "property": "relaxed structure and formation energy", "method": {"name": "r²SCAN", "program": "dft", "known_error": "On alloys and other crystals with few anions or none in our tests, it missed measured formation enthalpies by 0.05 eV per atom and volumes by 1.5% on average. Its competing phases and elements may have used any of our builds. Put on one zero, their energies agreed within 0.13 meV per atom in nine of ten, but about one magnetic run in fifty ended in another state."}, "notes": ["A learned potential took the relaxation's first steps, and DFT finished it. No distortion of lower symmetry was looked for, except any that an order of spins or orbitals brings, so the crystal may be unstable against one.", "The values with spin–orbit coupling rest on a further run, with no atom moved. All the others leave it out.", "The hull is built from a list of measured and predicted phases of these elements, in the same method. Most of those were relaxed by a learned potential and then loosely by DFT, which in a few left the potential's cell as it was.", "In our tests the cohesive energies of 22 transition metals missed by 0.4 eV per atom on average, and a compound carries its elements' errors in proportion.", "The states at the Fermi level are averaged over about 0.1 eV.", "The formation energy is relative to bcc V, bcc W and diamond Si.", "Our list of phases has no other structure of this formula, so none was compared."], "structure": {"cell": {"a": 4.758}, "sites": [["V", "6f", 0.2514, 0, 0.5], ["W", "1a", 0, 0, 0], ["Si", "1b", 0.5, 0.5, 0.5]], "relaxed_in": "r²SCAN", "before_relaxation": {"source": "a calculated one from the Alexandria database", "space_group": "Pm-3", "cell": {"a": 4.786}, "sites": [["V", "6f", 0.2524, 0, 0.5], ["W", "1a", 0, 0, 0], ["Si", "1b", 0.5, 0.5, 0.5]]}}, "values": {"formation_energy_eV_per_atom": -0.231, "energy_above_hull_meV_per_atom": 55, "cohesive_energy_eV_per_atom": 5.31, "band_gap_eV": 0.0, "states_at_fermi_level_per_eV_per_atom": 0.64, "unenhanced_sommerfeld_coefficient_mJ_per_K2_per_mol_of_atoms": 1.51, "density_g_per_cm3": 7.98, "volume_Å3_per_atom": 13.46, "magnetic_order": "none", "formation_energy_with_spin_orbit_eV_per_atom": -0.23, "band_gap_with_spin_orbit_eV": 0.0, "states_at_fermi_level_with_spin_orbit_per_eV_per_atom": 0.59, "dimensions_of_bonding": 3, "is_polar": false, "nearest_neighbours_Å": {"V–V": 2.37, "V–Si": 2.66, "V–W": 2.66}, "neighbours": {"V": "10 V (1 at 2.37, 1 at 2.39 and 8 at 2.91 Å), 2 Si at 2.66 Å and 2 W at 2.66 Å", "W": "12 V at 2.66 Å [icosahedron]", "Si": "12 V at 2.66 Å [icosahedron]"}, "lowest_mixture_of_other_formulas": [{"formula": "V13Si3", "space_group": "Fm-3", "share_of_atoms": 0.667, "formation_energy_eV_per_atom": -0.395, "structure_is_from": "our own calculations"}, {"formula": "V2W", "space_group": "P-3m1", "share_of_atoms": 0.25, "formation_energy_eV_per_atom": -0.06, "structure_is_from": "Alexandria"}, {"formula": "VW", "space_group": "Imma", "share_of_atoms": 0.083, "formation_energy_eV_per_atom": -0.083, "structure_is_from": "OQMD"}], "energy_above_that_mixture_meV_per_atom": 55}, "notes_on_the_results": {"notes": ["No lower state came from starting with parallel or opposed spins."]}, "run_times": {"relaxation_and_ground_state": ["The learned potential PET-OMat, first guess at the structure, which DFT may not use (8 atoms): 12 s on 4 vCPUs (AMD EPYC).", "r²SCAN single point, 7 runs (8 atoms): from 8 s (432 k-points, light settings) to 35 s (432 k-points, spin-polarised, light settings) on 4 vCPUs (Intel Xeon), summing to 2.0 min.", "r²SCAN single point, 3 runs (16 atoms, spin-polarised, light settings): from 16 s (6×6×6 k-mesh) to 33 s (216 k-points) on 16 vCPUs (Intel Xeon), summing to 68 s.", "r²SCAN relaxation (8 atoms, 432 k-points, 5 steps): 12 s on 4 vCPUs (Intel Xeon).", "r²SCAN single point with band energies (8 atoms, 432 k-points, bands at 121 k-points): 23 s on 4 vCPUs (Intel Xeon).", "r²SCAN single point with density of states (8 atoms, 250 k-points, 2,000-point k-mesh for the density of states): 20 s on 4 vCPUs (Intel Xeon).", "r²SCAN+SOC single point with density of states (8 atoms, 250 k-points, 2,000-point k-mesh for the density of states): 9 s on 16 vCPUs (AMD EPYC).", "Together these used 33 vCPU-minutes."]}}